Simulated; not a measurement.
{"reaction": "Cu(hfac)2(PMe3) → Cu(hfac)2 + PMe3", "what": "Loss of PMe3 from bis(hexafluoroacetylacetonato)(trimethylphosphine)copper as a neutral molecule, in the gas", "ligands": {"hfac": "hexafluoroacetylacetonato", "PMe3": "trimethylphosphine"}, "about": "Each species is calculated as one uncharged molecule in vacuum, in its lowest form found, whatever its form in a real solid, liquid or vapour. Molecules are chosen to fill series, and some have never been made.", "series": ["Loss of L from Cu(hfac)2L as a neutral molecule, in the gas"], "method": {"program": "The DFT code, in Gaussian basis sets, with all electrons and scalar relativity (X2C).", "structures": "Shapes, conformers and spins were searched with the learned potential OrbMol-v2. The lowest few of each spin were then relaxed in PBE0-D3(BJ), which also gave the harmonic vibrations. That used x2c-TZVPPall on C and H, and the energies' basis on other atoms.", "energies": "Single points on those structures, each with a search for lower electronic states, in x2c-TZVPPall (quadruple zeta from K on) with added diffuse functions, and with no counterpoise correction. Open shells are unrestricted, and so is a singlet where that lowers it. Each species has the spin that is lowest in ωB97M-V, which is the main method. ωB97M(2) is a double hybrid. Its second-order term can fail badly for a partly filled d shell, above all in the first row.", "thermal_terms": "An ideal gas at 1 bar, of rigid rotors with PBE0-D3(BJ)'s unscaled harmonic vibrations. The entropy of modes under about 100 cm⁻¹ is damped by Grimme's formula. Only one conformer counts, so entropies and free energies of floppy molecules are rough. All the methods share these terms, and the spin–orbit shift.", "charges_and_bond_orders": "Intrinsic charges and spin populations come from the DFT code's own form of intrinsic atomic orbitals, and bond orders are Wiberg–Mayer indices in similar orbitals.", "spin_orbit_coupling": "Only degenerate radicals' first-order lowering is counted, from their PBE0 orbitals, or for a free atom from the DFT code's built-in PBE atom."}, "check_against_measurements": "On 25 measured binding enthalpies of neutral ligands (mostly CO on transition metals, and amines and ethers on group 13), ωB97M-V is off by a mean of 13 kJ/mol (12%), and misses the marks that were set beforehand. Its changes between like molecules are 52% off, and 23 of the 27 clear ones have the right sign. The other methods' mean errors are PBE0-D3(BJ) 14% (a miss), r²SCAN-D4 17% (a miss), ωB97M(2) 27% (a miss), CCSD(T) 9.9% on 18. CCSD(T)'s leaves out 2 cases with a free Cu atom or opposed spins, withheld by a rule made after this check showed that such values can be far off.", "check_of_the_search": "Of 139 random reactions that were searched again, with 2.5 times the effort and other random starts, 0 of 263 species and 2 of 32 saddles came out over 4 kJ/mol lower. The largest fall in a barrier was 41 kJ/mol (13%). The reaction enthalpies moved by a mean of 0.1 kJ/mol (0.04%). That leaves out 1 whose repeat hadn't ended.", "products_less_reactants": {"enthalpy_at_298_K_kJ_per_mol": {"ωB97M-V": 85.9, "PBE0-D3(BJ)": 88.8, "r²SCAN-D4": 92.2, "ωB97M(2)": 91.8}, "agreement": "The 4 values agree on its sign. They span 6 kJ/mol, or 7% of ωB97M-V's.", "its_parts_kJ_per_mol": {"ωB97M-V electronic energy": 91.4, "spin–orbit shift": 0.0, "PBE0-D3(BJ) zero-point energy": -2.6, "heating to 298 K": -3.0}, "PBE0-D3(BJ)_entropy_at_298_K_J_per_mol_K": 146, "ωB97M-V_Gibbs_energy_at_1_bar_kJ_per_mol": {"298 K": 42, "500 K": 10, "700 K": -22}, "D3(BJ)_dispersion's_part_of_PBE0's_value_kJ_per_mol": 31.0}, "the_broken_bond_in_PBE0-D3(BJ)": {"ligand": "PMe3", "distances_Å": {"Cu–P": 2.303}, "bond_order": 0.44, "relaxed_force_constant_N_per_m": 105, "ligand's_intrinsic_charge_e": 0.29, "ligand's_Bader_charge_e": 0.35, "electronic_energy_to_part_the_unrelaxed_fragments_kJ_per_mol": 190, "their_relaxation_afterwards_kJ_per_mol": {"the rest": -83, "the ligand": -14}}, "ceilings_on_the_rate": {"method": "A rough ceiling, as no path was searched: the equilibrium constant, times the rate at which the two products would rejoin if every collision of hard spheres 5 Å across did so, and at most kT/h. A barrier to rejoining, a change of spin or the need to line up makes the real rate lower, perhaps by powers of ten. It's the forward rate alone, in the high-pressure limit, so a small molecule at a reactor's pressure can be far slower, and a surface far faster. The rates aren't checked against measurements, and an error of 10 kJ/mol changes one 8-fold at 300 °C. The methods share their entropies, whose error can be tenfold too, and isn't in the spread.", "200 °C": {"log10_of_the_rate_per_s": {"ωB97M-V": 8.1, "PBE0-D3(BJ)": 7.8, "r²SCAN-D4": 7.4, "ωB97M(2)": 7.5}, "spread_across_methods_in_powers_of_ten": 0.7, "in_ωB97M-V": {"set_by": "the products' parting", "ΔH_kJ_per_mol": 83, "log10_of_the_prefactor_of_exp(−ΔH/RT)_per_s": 17.2}}, "300 °C": {"log10_of_the_rate_per_s": {"ωB97M-V": 9.8, "PBE0-D3(BJ)": 9.5, "r²SCAN-D4": 9.2, "ωB97M(2)": 9.3}, "spread_across_methods_in_powers_of_ten": 0.6, "in_ωB97M-V": {"set_by": "the products' parting", "ΔH_kJ_per_mol": 81, "log10_of_the_prefactor_of_exp(−ΔH/RT)_per_s": 17.2}}, "400 °C": {"log10_of_the_rate_per_s": {"ωB97M-V": 11.0, "PBE0-D3(BJ)": 10.8, "r²SCAN-D4": 10.5, "ωB97M(2)": 10.5}, "spread_across_methods_in_powers_of_ten": 0.5, "in_ωB97M-V": {"set_by": "the products' parting", "ΔH_kJ_per_mol": 79, "log10_of_the_prefactor_of_exp(−ΔH/RT)_per_s": 17.1}}}, "species": [{"species": "Cu(hfac)2(PMe3)", "name": "bis(hexafluoroacetylacetonato)(trimethylphosphine)copper", "formula": "C13H11CuF12O4P", "spin": "doublet", "⟨S²⟩_in_ωB97M-V": 0.753, "starts_relaxed": {"by the learned potential": 48, "by DFT, until clearly higher": 3}, "in_PBE0-D3(BJ)": {"bonds_to_the_centre": [{"ligand": "hfac", "count": 1, "binds": "by 2 of its 2 possible donor atoms", "distances_Å": {"Cu–O": [1.956, 2.198]}, "sum_of_those_bonds'_orders": 0.35, "ligand's_intrinsic_charge_e": -0.78}, {"ligand": "hfac", "count": 1, "binds": "by 2 of its 2 possible donor atoms", "distances_Å": {"Cu–O": [1.946, 1.971]}, "sum_of_those_bonds'_orders": 0.47, "ligand's_intrinsic_charge_e": -0.7}, {"ligand": "PMe3", "count": 1, "distances_Å": {"Cu–P": 2.303}, "bond_order": 0.44, "relaxed_force_constant_N_per_m": 105, "ligand's_intrinsic_charge_e": 0.29}], "angles_degrees": {"O–Cu–O": [89, 91, 98, 173], "O–Cu–P": [88, 91, 100, 168]}, "centre's_charge_e": {"intrinsic": 1.19, "Bader": 1.13}, "centre's_intrinsic_spin_population": 0.65, "dipole_moment_D": 6.64, "highest_filled_level_eV": -7.22, "orbital_gap_eV": 4.32, "zero_point_energy_kJ_per_mol": 654.3, "entropy_at_298_K_J_per_mol_K": 884, "strongest_harmonic_infrared_bands_[cm⁻¹,km/mol]": [[1189, 651], [1239, 1013], [1281, 854], [1592, 505], [1710, 584]], "atoms_Å": "Cu 0.000 0.000 0.000; F 3.509 2.476 -2.087; C 2.489 2.250 -2.912; F 2.993 1.894 -4.096; F 1.832 3.403 -3.082; C 1.535 1.196 -2.310; O 1.132 1.472 -1.176; C 1.208 0.085 -3.110; C 0.328 -0.905 -2.712; C -0.027 -2.008 -3.722; F 0.210 -3.211 -3.206; F 0.645 -1.913 -4.868; F -1.335 -1.939 -4.013; O -0.290 -1.048 -1.626; H 1.648 0.010 -4.090; F 3.383 -3.001 1.281; C 3.710 -1.714 1.161; F 4.598 -1.427 2.115; F 4.304 -1.543 -0.018; C 2.445 -0.841 1.248; O 1.631 -1.057 0.331; C 2.326 0.059 2.308; C 1.180 0.821 2.469; C 1.061 1.730 3.701; F 0.810 2.984 3.327; F 2.162 1.736 4.450; F 0.046 1.321 4.469; O 0.164 0.868 1.734; H 3.122 0.139 3.029; C -2.757 1.892 1.057; P -2.126 0.841 -0.276; C -2.177 1.878 -1.762; C -3.403 -0.416 -0.554; H -3.742 2.292 0.812; H -2.814 1.311 1.978; H -2.057 2.710 1.223; H -3.176 2.287 -1.924; H -1.459 2.692 -1.654; H -1.887 1.279 -2.625; H -3.082 -1.064 -1.370; H -3.518 -1.025 0.344; H -4.361 0.043 -0.803"}}, {"species": "Cu(hfac)2", "name": "bis(hexafluoroacetylacetonato)copper", "formula": "C10H2CuF12O4", "spin": "doublet", "⟨S²⟩_in_ωB97M-V": 0.752, "starts_relaxed": {"by the learned potential": 32, "by DFT, until clearly higher": 3}, "in_PBE0-D3(BJ)": {"bonds_to_the_centre": [{"ligand": "hfac", "count": 2, "binds": "by 2 of its 2 possible donor atoms", "distances_Å": {"Cu–O": [1.911, 1.911]}, "sum_of_those_bonds'_orders": 0.57, "ligand's_intrinsic_charge_e": -0.65}], "angles_degrees": {"O–Cu–O": [88, 92, 180]}, "centre's_charge_e": {"intrinsic": 1.3, "Bader": 1.28}, "centre's_intrinsic_spin_population": 0.69, "dipole_moment_D": 0.0, "highest_filled_level_eV": -8.12, "orbital_gap_eV": 4.75, "zero_point_energy_kJ_per_mol": 356.3, "entropy_at_298_K_J_per_mol_K": 715, "strongest_harmonic_infrared_bands_[cm⁻¹,km/mol]": [[1210, 984], [1241, 1064], [1278, 992], [1544, 457], [1695, 914]], "atoms_Å": "Cu 0.000 0.000 0.000; F -4.083 0.691 1.952; C -4.118 0.530 0.632; F -5.036 1.362 0.139; F -4.506 -0.715 0.370; C -2.723 0.782 0.035; O -1.848 0.007 0.487; C -2.563 1.794 -0.903; C -1.314 2.043 -1.458; C -1.168 3.169 -2.495; F -0.293 4.074 -2.063; F -0.723 2.670 -3.646; F -2.323 3.790 -2.732; O -0.235 1.451 -1.221; H -3.410 2.387 -1.202; F 0.293 -4.092 2.025; C 1.162 -3.189 2.472; F 2.317 -3.809 2.710; F 0.708 -2.704 3.625; C 1.311 -2.052 1.448; O 0.232 -1.460 1.210; C 2.563 -1.794 0.903; C 2.726 -0.773 -0.025; C 4.124 -0.511 -0.609; F 5.040 -1.346 -0.119; F 4.507 0.732 -0.328; F 4.098 -0.655 -1.931; O 1.851 0.003 -0.475; H 3.410 -2.388 1.201"}}, {"species": "PMe3", "name": "trimethylphosphine", "formula": "C3H9P", "smiles": "CP(C)C", "spin": "singlet"}], "run_times": ["search over shapes, conformers and spins, with the learned potential OrbMol-v2, 3 runs (13 to 42 atoms): 17 to 541 s each on 4 vCPUs (AMD EPYC).", "PBE0-D3(BJ) relaxations and vibrations, in the DFT code (42 atoms): 1,563 s on 32 vCPUs (AMD EPYC).", "single points in four functionals, with PBE0's charges and bond orders, in the DFT code (42 atoms): 584 s on 32 vCPUs (AMD EPYC).", "PBE0-D3(BJ) relaxations and vibrations, in the DFT code (29 atoms): 4,206 s on 16 vCPUs (AMD EPYC).", "single points in four functionals, with PBE0's charges and bond orders, in the DFT code (29 atoms): 487 s on 16 vCPUs (AMD EPYC).", "PBE0-D3(BJ) relaxations and vibrations, in the DFT code (13 atoms): 23 s on 4 vCPUs (AMD EPYC).", "single points in four functionals, with PBE0's charges and bond orders, in the DFT code (13 atoms): 56 s on 4 vCPUs (AMD EPYC).", "PBE0-D3(BJ) single points of the two unrelaxed fragments, in the DFT code (29 atoms): 68 s on 16 vCPUs (AMD EPYC)."]}